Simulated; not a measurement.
{"formula": "Nd(SH)2Cl", "space_group": "P2_1/m", "property": "effective masses", "method": {"name": "r²SCAN without spin–orbit coupling or phonons, as the bare bands' conductivity masses, averaged over each edge's carriers at 300 K", "program": "Our DFT code and BoltzTraP2 26.3.1", "known_error": "We have no test with 4f electrons in the core, and in our tests against HSE06 with spin–orbit coupling, r²SCAN's mean masses were 8% off for the electrons of 12 semiconductors and 13% off for the holes of nine, which were mostly too light."}, "notes": ["A carrier's mass is the harmonic mean over directions.", "The distance to the next band is the least at one k-point, among the states within 0.1 eV of the edge.", "Real 4f levels, which are left out, can lie within the gap, and then take the place of a band edge.", "The remaining notes are on the crystal's structure and ground state.", "Nd is calculated as trivalent, with its 4f electrons held in the core, so their moment and levels are left out. Its PAW file is pslibrary's, regenerated with an added f projector that was set by agreement with VASP.", "The gap in r²SCAN is usually too narrow, but the 4f levels that are left out, above all Pr's and Tb's, can really lie inside a wide gap, and make the real one narrower still."], "values": {"electron_mass_mₑ": 0.72, "electron_masses_by_direction_mₑ": {"at 2° from the normal to the bc plane": 0.58, "along b": 0.74, "at 2° from c": 0.9}, "electron_density_of_states_mass_mₑ": 0.71, "effective_density_of_conduction_states_at_300_K_per_cm3": 1.5e+19, "conduction_bottom_at": "Γ", "distance_to_the_next_conduction_band_eV": 0.4, "hole_mass_mₑ": 1.1, "hole_masses_by_direction_mₑ": {"along b": 0.64, "at 8° from the normal to the ab plane": 1.4, "at 8° from a": 2.5}, "hole_density_of_states_mass_mₑ": 1.2, "effective_density_of_valence_states_at_300_K_per_cm3": 3.3e+19, "valence_top_at": "Γ", "distance_to_the_next_valence_band_eV": 0.3}, "structure": {"cell": {"a": 7.712, "b": 4.324, "c": 7.721, "beta": 118.57}, "sites": [["Nd", "2e", 0.1636, 0.25, 0.3356], ["H", "2e", 0.2654, 0.25, 0.8986], ["H", "2e", 0.6038, 0.25, 0.8647], ["S", "2e", 0.1015, 0.25, 0.9179], ["S", "2e", 0.5834, 0.25, 0.6822], ["Cl", "2e", 0.809, 0.25, 0.3928]], "relaxed_in": "r²SCAN", "starting_structure": "a calculated one, made by putting other elements into a structure from the Materials Project or the Crystallography Open Database and relaxing it with the learned potential PET-OMat"}, "ground_state": {"method": "r²SCAN", "program": "our DFT code", "energy_above_hull_meV_per_atom": 0, "magnetic_order_without_4f_moments": "none"}, "run_times": {"this_property": ["Our DFT code, r²SCAN single point with band energies, 5 runs (12 atoms, 48 k-points): from 7 s (bands at 72 k-points) to 17 s (bands at 287 k-points) on 16 vCPUs (Intel Xeon), summing to 52 s.", "Our DFT code, r²SCAN single point with band energies (12 atoms, 48 k-points, bands at 35 k-points): 20 s on 4 vCPUs (Intel Xeon).", "BoltzTraP2, band interpolation and Boltzmann transport (12 atoms, 4 bands, 628 irreducible k-points): 21 s on 4 vCPUs (AMD EPYC).", "Together these used 17 vCPU-minutes."]}}